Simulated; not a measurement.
{"formula": "AgRhO2", "space_group": "R-3m", "property": "quasiparticle band gap", "method": {"name": "G₀W₀ from r²SCAN with the DFT code's correction for the incomplete basis, without phonons or spin–orbit coupling, but for the values that name the coupling", "program": "The DFT code, with the basis correction from", "known_error": "In our tests on 13 compounds of Ru, Pd, Os, Ir or Pt, G₀W₀ from r²SCAN with the basis correction and the self-energy's diagonal alone missed 8 measured band gaps by 0.1 eV on average (by 13% in the median) and by 0.3 at worst, and was too wide in 5 and too narrow in 3. It lay from 0.12 eV below to 0.54 eV above the 5 measured optical gaps, which excitons can lower, and differed from them by 10% in the median. Spin–orbit coupling was included in those tests. No compound of Rh was in those tests. No compound in those tests contains O, or has a measured gap over 2 eV, so the error may be larger here."}, "notes": ["For the gap with spin–orbit coupling, each band edge is moved as the coupling moves it in r²SCAN.", "Coordinates of k are in the reciprocal axes of the conventional cell."], "caution": "Some of these results are doubtful; see the notes after them.", "structure": {"cell": {"a": 3.075, "c": 18.684}, "sites": [["Ag", "3a", 0, 0, 0], ["Rh", "3b", 0, 0, 0.5], ["O", "6c", 0, 0, 0.1126]], "relaxed_in": "r²SCAN", "starting_structure": "a calculated one from the Materials Project"}, "values": {"band_gap_eV": 1.57, "gap_type": "indirect", "valence_top_at": "zone-boundary point k = (0, 0, 1.5)", "conduction_bottom_at": "near k = (0, 0.31, 0.95)", "least_direct_gap_eV": 1.75, "least_direct_gap_at": "near k = (0, 0.3, 0.98)", "numerical_error_eV": 0.26, "quasiparticle_weight_at_valence_top": 0.7, "quasiparticle_weight_at_conduction_bottom": 0.76, "gap_between_the_same_states_in_r²SCAN_eV": 0.91, "gap_between_the_same_states_with_bare_exchange_eV": 9.6, "band_gap_with_spin_orbit_eV": 1.58, "least_direct_gap_with_spin_orbit_eV": 1.76}, "measured": ["Measured: band gap 1.7 eV (powder, diffuse reflectance).", "Measured: optical gap 1.7 eV (the onset of absorption, at an unstated temperature, by diffuse reflectance, on a powder in KBr)."], "ground_state": {"method": "r²SCAN", "program": "dft", "energy_above_hull_meV_per_atom": 0, "band_gap_eV": 0.86, "magnetic_order": "none"}, "notes_on_the_results": {"notes": ["In r²SCAN the valence-band top is at a point near k = (0.27, 0.37, 1), where G₀W₀'s band is too near its own top to tell which is higher.", "On 256 k-points, with the screening and the empty bands cut off at 100 eV, G₀W₀'s gap is an unconverged 1.32 eV between the final edge states. Extrapolating the mesh, from 128 and 256 points, changes that by −0.01 eV. The DFT code's own correction for the incomplete basis, taken from two further runs on that finer mesh, one without it and one with it and with the program's own choice of bands and screening cutoff, changes it by +0.26 eV. An edge lies between the mesh's points, where the correction is interpolated. The numerical error is about ±0.26 eV, mostly from the basis. The basis's share of that error isn't measured for this crystal, but is taken as 40% of the correction, and at least 0.25 eV.", "The compact d levels of Ag and Rh converge very slowly with the basis in GW, so where they form a band edge, the gap rests on the DFT code's correction for that basis, and may be off by a few tenths of an eV. Its accuracy isn't established for Rh, where the error may be larger.", "Spin–orbit coupling changes r²SCAN's gap by under 0.02 eV.", "As is usual, this G₀W₀ takes only the self-energy's diagonal, and linearises the quasiparticle equation. The weights Z are from the runs without the basis correction.", "The DFT code gives the quasiparticle levels and their correction for the basis, and our own scripts extrapolate them in k-points and interpolate them onto a denser mesh of k-points."]}, "run_times": {"this_property": ["G₀W₀@r²SCAN quasiparticle energies with their ground state, 2 runs (4 atoms, 140 bands, 100 eV screening cutoff): 10 s (128 k-points) and 18 s (256 k-points) on 4 vCPUs (AMD EPYC).", "r²SCAN single point with band energies, 2 runs (4 atoms, 400 k-points): 6 s (bands at 31 k-points) and 6 s (bands at 5 k-points) on 4 vCPUs (AMD EPYC).", "G₀W₀@r²SCAN quasiparticle energies without the basis correction, with their ground state (4 atoms, 256 k-points, 140 bands, 100 eV screening cutoff): 42 s on 4 vCPUs (Intel Xeon).", "G₀W₀@r²SCAN quasiparticle energies with the basis correction, with their ground state (4 atoms, 256 k-points, 107 bands, 100 eV screening cutoff): 45 s on 4 vCPUs (Intel Xeon).", "r²SCAN+SOC single point with band energies (4 atoms, 338 k-points, with a search for the band edges over many further k-points): 13 s on 4 vCPUs (AMD EPYC).", "Together these used 9.3 vCPU-minutes."]}}